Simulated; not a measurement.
{"title": "OH* → O* + H*, at two bonded surface atoms (Ga–OH and N–H) on GaN(11-20)", "sort": "decomposition of an adsorbed fragment", "process": "epitaxy on GaN from the vapour, or its doping, pretreatment or contamination", "equation": "OH* → O* + H*", "surface": "GaN(11-20): the unreconstructed a-plane. It is clean but for the reacting site. The site is two bonded surface atoms (Ga and N), of which the first bears OH and the second H. In the equation, * marks a group on the surface.", "series": [{"series": "decomposition of an adsorbed fragment, as the reaction changes (crystal: GaN; face: (11-20); cover of the other sites: none; site: two bonded surface atoms; other atom's group: H)", "what_changes": "the reaction", "here": "OH* → O* + H*, at two bonded surface atoms (Ga–OH and N–H)"}, {"series": "decomposition of an adsorbed fragment, as the face changes (reaction: OH* → O* + H*; crystal: GaN; cover of the other sites: none; other atom's group: H; at two bonded surface atoms (Ga–OH and N–H))", "what_changes": "the face", "here": "(11-20)"}, {"series": "decomposition of an adsorbed fragment, as the crystal changes (reaction: OH* → O* + H*; face: (11-20); cover of the other sites: none; site: two bonded surface atoms; other atom's group: H)", "what_changes": "the crystal", "here": "GaN, at two bonded surface atoms (Ga–OH and N–H)"}], "method": {"slab": "The slab has 5 atomic layers, and was built at the bulk's r²SCAN+rVV10 lattice constants. Its lowest layer is held, as is the underside's ending of H. The top's reconstruction and cover were chosen, and weren't tested against others. For this record DFT relaxed all but the 32 held atoms of the slab's 99 (Ga₄₀N₄₀H₁₈O), in a periodic cell of 11.01 by 10.35 Å at 90° (1.14 nm²) that is 22.5 Å high. Any DFT that went into making the slab beforehand, as for its lattice constants, was done in our DFT code, another plane-wave PAW code.", "dft": "Plane-wave PAW DFT in VASP 6.6.1, with a cutoff of 500 eV, a 2×2 mesh of k-points shifted from Γ by 0.5 and 0.5 of a step, Gaussian smearing of 0.02 eV and a dipole correction. The PAW datasets are VASP's Ga_d, H_GW, N_GW_new and O_GW_new, whose projectors are applied in real space on slabs. Structures were converged on r²SCAN+rVV10's own forces, to 0.03 eV/Å unless a doubt says otherwise, by our optimiser, in which a learned potential only chooses the next point. Each energy is then a single point from a fresh start, with its total moment held at a whole number. Where a closed shell on a slab had orbitals that polarise easily, or a narrow gap, a start with opposed moments was tried too, and a triplet if that won, if the gap was narrow or, in r²SCAN+rVV10, if one atom had filled and empty levels close together. A molecule with a small gap was tried at other total moments. Other methods began from r²SCAN+rVV10's moments, and on a slab kept an open shell's total. The lowest state is given, and that search can miss a lower one. The values in HSE06-D3(BJ), rev-vdW-DF2 and RPBE are such single points on r²SCAN+rVV10's structures, and not those methods' own minima or saddles. RPBE has no dispersion term, so can put a state that dispersion binds, as it does a large adsorbed molecule, far too high. Short launches in RPBE start each run, seed its spins, and print the charges of r²SCAN+rVV10's orbitals, which they then hold still. Their energies and forces, of which VASP can warn, aren't used.", "search": "Paths were searched with the potential PET-MAD (PET-MAD-S 1.6, learned from r²SCAN without spin), with D3(BJ) added. From 21 choices of reacting atoms it relaxed 97 poses with the bonds half made, tried to climb from 16 of them to saddles, and drove the bonds from 10 other starts, and found 19 paths, repeats included. The choices were of these sorts: the group's H moves to a surface N atom that is bonded to its site, and its O atom bonds to a surface N atom that is bonded to its site; the group's H moves to a surface N atom that is bonded to its site, and its O atom bonds to a surface N atom that is three or more bonds from its site; the group's H moves to a surface N atom that is bonded to its site, and its O atom bonds to a surface Ga atom that is two bonds from its site; the group's H moves to a surface N atom that is three or more bonds from its site, and its O atom bonds to a surface N atom that is bonded to its site; the group's H moves to a surface N atom that is three or more bonds from its site, and its O atom bonds to a surface N atom that is three or more bonds from its site; the group's H moves to a surface N atom that is three or more bonds from its site, and its O atom bonds to a surface Ga atom that is two bonds from its site; the group's H moves to a surface Ga atom that is two bonds from its site, and its O atom bonds to a surface N atom that is bonded to its site; the group's H moves to a surface Ga atom that is two bonds from its site, and its O atom bonds to a surface N atom that is three or more bonds from its site. 3 of the lowest paths were then tried in DFT. The record gives one that runs downhill from the gas if there is one, and otherwise the lowest, preferring those without side reactions. Each saddle has a negative curvature in DFT, and was followed down on both sides. A lower path, or another reaction altogether, may exist.", "zero_point_terms": "They are harmonic, from the vibrations of 10 atoms at and around the reacting bonds, with all the others held. Each is for r²SCAN+rVV10's own states, and needn't suit a method whose value is between others. DFT's are from central differences of 0.03 Å, which soften the turning of an X–H, so that a free H₂'s or HF's reads up to about 200i cm⁻¹. "}, "known_errors": ["This sort of step missed our check against measurements. Against a barrier that we estimated from the measured lifetime of SiH₃ on Si(001) and an assumed prefactor, with zero-point terms added and the lowest of our mechanisms, r²SCAN+rVV10 was 0.34 eV too low (36% of its size). On the same structures the error was 0.34 eV (37%) in HSE06-D3(BJ), 0.53 eV (56%) in rev-vdW-DF2, 0.40 eV (43%) in RPBE. These checks, and any counts of repeated searches, are from calculations in our DFT code, another code. On our DFT code's structures for 81 cases, VASP's barriers and energies differed from that code's by a mean 0.016 eV in r²SCAN+rVV10 (1.4% of their mean size), by 0.009 eV or less in HSE06-D3(BJ) and RPBE (under 1%), and by 0.031 eV in rev-vdW-DF2 (3%). In the 38 quickest of 64 cases that were repeated whole, r²SCAN+rVV10's values differed by a median 0.013 eV (1%). But three of those searches ended with another path or site, and had values up to fourfold, or 1.5 eV, apart.", "In 94 random steps of this kind, a second search with two to four times the tries found a path more than 0.1 eV lower, or one with no barrier, in 6, where barriers averaged 1.0 eV. Six slower ones hadn't ended, and neither search can find a mechanism that wasn't among its routes.", "In our DFT code, a finer k-mesh moved barriers and reaction energies by under 0.01 eV on average (under 1%), and by 0.17 eV at most.", "Energies are electronic ones, extrapolated to no smearing, with no zero-point, thermal or entropy terms and no spin–orbit coupling. They hold for this slab and coverage, and the slab's size wasn't varied for this case."], "reacting_bonds": {"site_and_mechanism": "the group's H moves to a surface N atom that is three or more bonds from its site, and its O atom bonds to a surface Ga atom that is two bonds from its site", "bonds_to_form": ["H99–N4", "O98–Ga5"], "bonds_to_break": ["O98–H99"]}, "outcome": "One saddle was found on the path.", "values": [{"quantity": "barrier", "definition": "The energy of the saddle less that of the path's start.", "eV": {"r²SCAN+rVV10": 1.4, "HSE06-D3(BJ)": 1.5, "rev-vdW-DF2": 1.29, "RPBE": 1.4}, "agreement": "The slab's 3 methods with dispersion span 0.21 eV, or 15% of r²SCAN+rVV10's value.", "zero_point_term_to_add_eV": {"r²SCAN+rVV10": -0.1}}, {"quantity": "reverse barrier", "definition": "The energy of the saddle less that of the path's end.", "eV": {"r²SCAN+rVV10": 0.12, "HSE06-D3(BJ)": 0.11, "rev-vdW-DF2": 0.1, "RPBE": 0.12}, "agreement": "The slab's 3 methods with dispersion span 0.02 eV, or 17% of r²SCAN+rVV10's value.", "zero_point_term_to_add_eV": {"r²SCAN+rVV10": -0.11}}, {"quantity": "reaction energy", "definition": "The energy of the path's end less that of the surface before the step. It's negative where the step releases energy. The product is the minimum in which this path ends, and may not be the lowest.", "eV": {"r²SCAN+rVV10": 1.26, "HSE06-D3(BJ)": 1.37, "rev-vdW-DF2": 1.17, "RPBE": 1.26}, "agreement": "The slab's 3 methods with dispersion agree on the sign, and span 0.20 eV, or 16% of r²SCAN+rVV10's value. RPBE, without dispersion, has the same sign as r²SCAN+rVV10.", "zero_point_term_to_add_eV": {"r²SCAN+rVV10": 0.01}}], "rate_constants": {"about": "log₁₀ of rates in s⁻¹ over one saddle at one site, by harmonic transition-state theory. Each takes its method's energies, and r²SCAN+rVV10's quantum vibrations of the atoms that the zero-point terms cover, with those under 50 cm⁻¹ raised to that. The spread is that of the methods with dispersion. It isn't the whole error, since tunnelling, other paths, anharmonic motion and the other atoms' entropy are left out. None is given where a barrier is too low for the theory, or from a molecule that the method binds by under 3kT. They haven't been checked against measurements, and aren't rates of growth or etching.", "tables": [{"of": "From the path's start over the saddle.", "rates": [{"celsius": 700, "log10_per_second": {"r²SCAN+rVV10": 5.8, "HSE06-D3(BJ)": 5.3, "rev-vdW-DF2": 6.4, "RPBE": 5.8}, "spread_in_decades": 1.1}, {"celsius": 900, "log10_per_second": {"r²SCAN+rVV10": 7.0, "HSE06-D3(BJ)": 6.5, "rev-vdW-DF2": 7.4, "RPBE": 7.0}, "spread_in_decades": 0.9}, {"celsius": 1100, "log10_per_second": {"r²SCAN+rVV10": 7.8, "HSE06-D3(BJ)": 7.4, "rev-vdW-DF2": 8.2, "RPBE": 7.8}, "spread_in_decades": 0.8}]}]}, "notes": ["A separate search over sites and conformers found no product of this equation alone that lies more than 0.05 eV below this path's.", "HSE06-D3(BJ)'s exact exchange is on VASP's coarser grid (PRECFOCK = Fast). "], "states": {"about": "All of these are r²SCAN+rVV10's, unless a key names another method. An atom's number is its place in the cell, and a bonded neighbour is any atom within about 1.3 times the sum of the covalent radii, which at a saddle can be a mere contact. Energies count from the surface before the step, with any arriving gas far away. An imaginary wavenumber is from DFT's curvature along a direction that the optimiser's model gave, so its size is roughly a lower limit. Stiff vibrations are the harmonic ones above 1300 cm⁻¹, of the atoms around the reacting bonds alone. A slab's gap and edges are those of the whole thin slab at its k-points, surface states and underside included, so they aren't the material's own. Those points omit Γ, so they can overstate even the slab's gap, and serve only to compare states. The dipole is the whole cell's, and is positive where its positive end is on top. Bader's charges are from VASP's smooth valence density, in basins that critic2 found, and in tests lay up to 0.23 e from those of our DFT code (about 6% of Si's, and 10% of H's). ", "in_order": [{"state": "the surface before the step", "is": "a minimum", "energy_eV": 0.0, "lengths_Å": {"H99–N4": 3.59, "O98–Ga5": 3.58, "O98–H99": 0.97}, "stiff_vibrations_per_cm": [3440, 3749], "bonded_neighbours_Å": {"N4": "Ga5 1.82, Ga2 1.83, Ga22 1.92", "Ga5": "N4 1.82, N7 1.90, N19 1.90", "O98": "H99 0.97, Ga10 1.80", "H99": "O98 0.97"}, "bader_charges_e": {"N4": -1.49, "Ga5": 1.54, "O98": -1.28, "H99": 0.62}, "gap_eV": {"r²SCAN+rVV10": 2.72, "HSE06-D3(BJ)": 3.6}, "band_edges_from_the_vacuum_eV": {"r²SCAN+rVV10": {"highest_filled": -6.11, "lowest_empty": -3.4}, "HSE06-D3(BJ)": {"highest_filled": -6.6, "lowest_empty": -3.0}}, "dipole_e_Å": -0.12}, {"state": "the path's start", "is": "a minimum", "energy_eV": -0.03, "lengths_Å": {"H99–N4": 2.31, "O98–Ga5": 3.48, "O98–H99": 0.97}, "stiff_vibrations_per_cm": [3445, 3728], "bonded_neighbours_Å": {"N4": "Ga5 1.84, Ga2 1.85, Ga22 1.94", "Ga5": "N4 1.84, N7 1.89, N19 1.90", "O98": "H99 0.97, Ga10 1.80", "H99": "O98 0.97"}, "bader_charges_e": {"N4": -1.51, "Ga5": 1.53, "O98": -1.28, "H99": 0.62}, "gap_eV": {"r²SCAN+rVV10": 2.76, "HSE06-D3(BJ)": 3.64}, "dipole_e_Å": -0.15}, {"state": "the saddle", "is": "a saddle", "energy_eV": 1.38, "lengths_Å": {"H99–N4": 1.14, "O98–Ga5": 2.22, "O98–H99": 1.43}, "angles_deg": {"O98–H99–N4": 139, "H99–O98–Ga5": 66}, "imaginary_wavenumber_per_cm": 722, "stiff_vibrations_per_cm": [1917, 3457], "bonded_neighbours_Å": {"N4": "H99 1.14, Ga2 1.85, Ga5 1.92, Ga22 1.95", "Ga5": "N7 1.89, N4 1.92, N19 2.02, O98 2.22", "O98": "Ga10 1.82, Ga5 2.22", "H99": "N4 1.14"}, "bader_charges_e": {"N4": -1.55, "Ga5": 1.61, "O98": -1.23, "H99": 0.55}, "gap_eV": {"r²SCAN+rVV10": 2.56, "HSE06-D3(BJ)": 3.52}, "dipole_e_Å": -0.12}, {"state": "the path's end", "is": "a minimum", "energy_eV": 1.26, "lengths_Å": {"H99–N4": 1.03, "O98–Ga5": 1.98, "O98–H99": 1.93}, "stiff_vibrations_per_cm": [3262, 3451], "bonded_neighbours_Å": {"N4": "H99 1.03, Ga2 1.86, Ga5 1.95, Ga22 1.96", "Ga5": "N7 1.91, N4 1.95, N19 2.12, O98 1.98", "O98": "Ga10 1.83, Ga5 1.98", "H99": "N4 1.03"}, "bader_charges_e": {"N4": -1.52, "Ga5": 1.64, "O98": -1.22, "H99": 0.51}, "gap_eV": {"r²SCAN+rVV10": 2.58, "HSE06-D3(BJ)": 3.56}, "dipole_e_Å": -0.08}]}, "structures": {"about": "Positions in Å of the reacting groups and the atoms that hold them, with the vacuum along +z. The slab is periodic in its plane, so two bonded atoms may be printed a cell apart. The minima and saddles are r²SCAN+rVV10's.", "the path's start": "Ga2 6.25 0.12 13.46; N4 6.45 1.94 13.67; Ga5 4.78 2.67 13.45; N7 4.58 4.55 13.62; Ga10 6.49 5.27 13.79; N19 3.67 1.98 12.08; Ga22 7.37 2.63 12.11; O98 7.07 4.51 15.32; H99 7.12 3.55 15.19", "the saddle": "Ga2 6.28 0.02 13.46; N4 6.53 1.85 13.60; Ga5 4.89 2.85 13.65; N7 4.42 4.68 13.54; Ga10 6.40 5.19 13.82; N19 3.76 2.02 12.20; Ga22 7.40 2.61 12.03; O98 6.37 3.81 15.00; H99 6.82 2.57 14.44", "the path's end": "Ga2 6.27 -0.06 13.44; N4 6.55 1.78 13.58; Ga5 4.98 2.92 13.78; N7 4.38 4.72 13.51; Ga10 6.35 5.22 13.83; N19 3.80 2.03 12.25; Ga22 7.41 2.62 12.03; O98 6.23 3.83 15.02; H99 7.00 2.17 14.41"}, "run_times": ["relaxations with the learned potential PET-MAD and D3(BJ) (99 atoms): 89 s on 8 vCPUs (AMD EPYC).", "search for the step's paths with the learned potential PET-MAD and D3(BJ) (99 atoms): 1,769 s on 16 vCPUs (AMD EPYC).", "r²SCAN+rVV10 relaxation in VASP, with the learned potential PET-MAD choosing the steps, 3 runs (99 atoms): 1,247 to 1,595 s each on 32 vCPUs (AMD EPYC).", "r²SCAN+rVV10 single point in VASP, after a rough start in RPBE, 6 runs (99 atoms): 352 to 1,622 s each on 32 vCPUs (AMD EPYC, Intel Xeon).", "r²SCAN+rVV10 search for saddles and their ends in VASP, with the learned potential PET-MAD choosing the steps (99 atoms): 5,483 s on 32 vCPUs (Intel Xeon).", "rev-vdW-DF2 single point in VASP, after a rough start in RPBE, 4 runs (99 atoms): 208 to 1,594 s each on 32 vCPUs (AMD EPYC, Intel Xeon).", "RPBE single point in VASP, after a rough start in RPBE, 4 runs (99 atoms): 223 to 805 s each on 32 vCPUs (AMD EPYC, Intel Xeon).", "HSE06-D3(BJ) single point in VASP, after a rough start in RPBE, 4 runs (99 atoms): 2,987 to 5,067 s each on 32 vCPUs (AMD EPYC, Intel Xeon).", "r²SCAN+rVV10 force constants by finite differences in VASP, 4 runs (99 atoms): 8,247 to 11,466 s each on 32 vCPUs (AMD EPYC, Intel Xeon).", "search for the lowest product with the learned potential PET-MAD and D3(BJ) (99 atoms): 379 s on 16 vCPUs (AMD EPYC)."]}